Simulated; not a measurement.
{"formula": "Rb3Al2(PO4)3", "space_group": "Cmc2_1", "property": "infrared spectrum", "method": {"name": "r²SCAN, from the harmonic vibrations at Γ and the Born charges", "program": "dft", "known_error": "In our tests of r²SCAN on 200 measured infrared and Raman lines of 41 crystals, half of the frequencies were within 1.6% and nine in ten within 7%, soft ones worst, but no intensity was compared with a measurement."}, "notes": ["By symmetry, the optical modes are 28A2, seen in Raman spectra alone; and 31A1 + 27B1 + 31B2, seen in both Raman and infrared spectra.", "Only a few kinds of bond are examined in naming a mode's motion, so it may also stretch others.", "The lines are at their harmonic, transverse frequencies. Stability away from Γ wasn't calculated. Intensities are areas, averaged over directions and for a mole of the formula as it's written. A relative one has the largest as 100, and is null where symmetry forbids the line. Brackets give the direction of the field that is absorbed. Only the main shares of the kinetic energy are given.", "The remaining notes are on the crystal's structure and ground state.", "A real form can lie above another if it is made at high pressure or temperature. DFT can also misrank two forms, as r²SCAN puts rutile above anatase, and hcp Co above bcc.", "The gap in r²SCAN is typically 20 to 30% too narrow, by our tests."], "caution": "Some of these results are doubtful; see the notes after them.", "values": {"infrared_active_lines": 89, "strongest_line_cm-1": 939, "its_intensity_km_per_mol": 1945, "total_intensity_km_per_mol": 11572, "highest_polar_longitudinal_frequency_cm-1": 1232, "lines": [{"frequency_cm-1": 21, "symmetry": "B2 (∥ b)", "relative_intensity": 0, "raman_active": true, "kinetic_energy": "O 93%", "motion": "turns PO₄ groups"}, {"frequency_cm-1": 45, "symmetry": "A1 (∥ c)", "relative_intensity": 0, "raman_active": true, "kinetic_energy": "O 52%, Rb 26%"}, {"frequency_cm-1": 51, "symmetry": "A1 (∥ c)", "relative_intensity": 0, "raman_active": true, "kinetic_energy": "Rb 92%"}, {"frequency_cm-1": 56, "symmetry": "B2 (∥ b)", "relative_intensity": 0, "raman_active": true, "kinetic_energy": "Rb 96%"}, {"frequency_cm-1": 57, "symmetry": "B1 (∥ a)", "relative_intensity": 0, "raman_active": true, "kinetic_energy": "Rb 74%, O 21%"}, {"frequency_cm-1": 61, "symmetry": "A2", "relative_intensity": null, "raman_active": true, "kinetic_energy": "Rb 70%, O 24%"}, {"frequency_cm-1": 63, "symmetry": "A1 (∥ c)", "relative_intensity": 0, "raman_active": true, "kinetic_energy": "Rb 82%"}, {"frequency_cm-1": 63, "symmetry": "A2", "relative_intensity": null, "raman_active": true, "kinetic_energy": "Rb 54%, O 33%"}, {"frequency_cm-1": 64, "symmetry": "B2 (∥ b)", "relative_intensity": 0, "raman_active": true, "kinetic_energy": "Rb 76%, O 17%"}, {"frequency_cm-1": 67, "symmetry": "B1 (∥ a)", "relative_intensity": 0, "raman_active": true, "kinetic_energy": "Rb 93%"}, {"frequency_cm-1": 71, "symmetry": "A2", "relative_intensity": null, "raman_active": true, "kinetic_energy": "Rb 78%, O 17%"}, {"frequency_cm-1": 73, "symmetry": "A1 (∥ c)", "relative_intensity": 0, "raman_active": true, "kinetic_energy": "Rb 79%"}, {"frequency_cm-1": 79, "symmetry": "B2 (∥ b)", "relative_intensity": 0, "raman_active": true, "kinetic_energy": "Rb 91%"}, {"frequency_cm-1": 83, "symmetry": "A1 (∥ c)", "relative_intensity": 1, "raman_active": true, "kinetic_energy": "Rb 66%, O 21%"}, {"frequency_cm-1": 84, "symmetry": "A2", "relative_intensity": null, "raman_active": true, "kinetic_energy": "Rb 72%, O 20%"}, {"frequency_cm-1": 88, "symmetry": "B1 (∥ a)", "relative_intensity": 0, "raman_active": true, "kinetic_energy": "O 56%, Rb 34%"}, {"frequency_cm-1": 90, "symmetry": "B1 (∥ a)", "relative_intensity": 0, "raman_active": true, "kinetic_energy": "Rb 73%, O 25%"}, {"frequency_cm-1": 92, "symmetry": "A2", "relative_intensity": null, "raman_active": true, "kinetic_energy": "Rb 47%, O 45%"}, {"frequency_cm-1": 92, "symmetry": "B2 (∥ b)", "relative_intensity": 0, "raman_active": true, "kinetic_energy": "Rb 71%, O 23%"}, {"frequency_cm-1": 94, "symmetry": "A1 (∥ c)", "relative_intensity": 0, "raman_active": true, "kinetic_energy": "Rb 45%, O 36%"}, {"frequency_cm-1": 94, "symmetry": "B2 (∥ b)", "relative_intensity": 3, "raman_active": true, "kinetic_energy": "Rb 74%, O 15%"}, {"frequency_cm-1": 99, "symmetry": "A1 (∥ c)", "relative_intensity": 0, "raman_active": true, "kinetic_energy": "O 52%, Rb 29%, P 18%", "motion": "shifts PO₄ groups"}, {"frequency_cm-1": 102, "symmetry": "A2", "relative_intensity": null, "raman_active": true, "kinetic_energy": "O 46%, Rb 45%"}, {"frequency_cm-1": 102, "symmetry": "B1 (∥ a)", "relative_intensity": 3, "raman_active": true, "kinetic_energy": "O 50%, Rb 38%"}, {"frequency_cm-1": 111, "symmetry": "A2", "relative_intensity": null, "raman_active": true, "kinetic_energy": "O 69%, Rb 18%"}, {"frequency_cm-1": 121, "symmetry": "B1 (∥ a)", "relative_intensity": 2, "raman_active": true, "kinetic_energy": "O 52%, Rb 31%"}, {"frequency_cm-1": 123, "symmetry": "B2 (∥ b)", "relative_intensity": 1, "raman_active": true, "kinetic_energy": "O 60%, P 24%, Rb 15%", "motion": "shifts PO₄ groups"}, {"frequency_cm-1": 125, "symmetry": "B1 (∥ a)", "relative_intensity": 0, "raman_active": true, "kinetic_energy": "O 75%, P 16%"}, {"frequency_cm-1": 127, "symmetry": "B2 (∥ b)", "relative_intensity": 0, "raman_active": true, "kinetic_energy": "O 68%, P 30%", "motion": "shifts PO₄ groups"}, {"frequency_cm-1": 128, "symmetry": "A1 (∥ c)", "relative_intensity": 0, "raman_active": true, "kinetic_energy": "O 61%, Rb 25%"}, {"frequency_cm-1": 137, "symmetry": "A2", "relative_intensity": null, "raman_active": true, "kinetic_energy": "O 87%", "motion": "turns PO₄ groups"}, {"frequency_cm-1": 139, "symmetry": "B2 (∥ b)", "relative_intensity": 1, "raman_active": true, "kinetic_energy": "O 64%, Rb 24%"}, {"frequency_cm-1": 141, "symmetry": "A1 (∥ c)", "relative_intensity": 0, "raman_active": true, "kinetic_energy": "O 81%", "motion": "turns PO₄ groups"}, {"frequency_cm-1": 144, "symmetry": "A2", "relative_intensity": null, "raman_active": true, "kinetic_energy": "O 77%", "motion": "turns PO₄ groups"}, {"frequency_cm-1": 162, "symmetry": "B2 (∥ b)", "relative_intensity": 0, "raman_active": true, "kinetic_energy": "O 80%, P 18%"}, {"frequency_cm-1": 162, "symmetry": "B1 (∥ a)", "relative_intensity": 0, "raman_active": true, "kinetic_energy": "O 87%", "motion": "turns PO₄ groups"}, {"frequency_cm-1": 165, "symmetry": "A2", "relative_intensity": null, "raman_active": true, "kinetic_energy": "O 77%"}, {"frequency_cm-1": 167, "symmetry": "A1 (∥ c)", "relative_intensity": 0, "raman_active": true, "kinetic_energy": "O 81%"}, {"frequency_cm-1": 169, "symmetry": "A1 (∥ c)", "relative_intensity": 3, "raman_active": true, "kinetic_energy": "O 73%, P 21%", "motion": "shifts PO₄ groups"}, {"frequency_cm-1": 178, "symmetry": "B2 (∥ b)", "relative_intensity": 0, "raman_active": true, "kinetic_energy": "O 74%, P 17%"}, {"frequency_cm-1": 181, "symmetry": "B1 (∥ a)", "relative_intensity": 0, "raman_active": true, "kinetic_energy": "O 87%", "motion": "turns PO₄ groups"}, {"frequency_cm-1": 201, "symmetry": "B1 (∥ a)", "relative_intensity": 5, "raman_active": true, "kinetic_energy": "O 64%, P 25%", "motion": "shifts PO₄ groups"}, {"frequency_cm-1": 205, "symmetry": "A2", "relative_intensity": null, "raman_active": true, "kinetic_energy": "O 68%, P 20%", "motion": "shifts PO₄ groups"}, {"frequency_cm-1": 207, "symmetry": "A2", "relative_intensity": null, "raman_active": true, "kinetic_energy": "O 59%, Al 30%"}, {"frequency_cm-1": 211, "symmetry": "B2 (∥ b)", "relative_intensity": 0, "raman_active": true, "kinetic_energy": "O 93%", "motion": "turns PO₄ groups"}, {"frequency_cm-1": 220, "symmetry": "A1 (∥ c)", "relative_intensity": 2, "raman_active": true, "kinetic_energy": "O 90%", "motion": "turns PO₄ groups"}, {"frequency_cm-1": 221, "symmetry": "B1 (∥ a)", "relative_intensity": 3, "raman_active": true, "kinetic_energy": "O 73%"}, {"frequency_cm-1": 247, "symmetry": "A1 (∥ c)", "relative_intensity": 1, "raman_active": true, "kinetic_energy": "O 77%", "motion": "turns PO₄ groups"}, {"frequency_cm-1": 284, "symmetry": "A2", "relative_intensity": null, "raman_active": true, "kinetic_energy": "O 69%, P 17%"}, {"frequency_cm-1": 303, "symmetry": "B2 (∥ b)", "relative_intensity": 0, "raman_active": true, "kinetic_energy": "O 61%, Al 26%"}, {"frequency_cm-1": 306, "symmetry": "B1 (∥ a)", "relative_intensity": 2, "raman_active": true, "kinetic_energy": "O 80%"}, {"frequency_cm-1": 351, "symmetry": "A1 (∥ c)", "relative_intensity": 0, "raman_active": true, "kinetic_energy": "O 70%, Al 28%", "motion": "bends PO₄ groups"}, {"frequency_cm-1": 357, "symmetry": "B2 (∥ b)", "relative_intensity": 0, "raman_active": true, "kinetic_energy": "O 77%, Al 22%", "motion": "bends PO₄ groups"}, {"frequency_cm-1": 378, "symmetry": "B1 (∥ a)", "relative_intensity": 2, "raman_active": true, "kinetic_energy": "O 80%, Al 20%", "motion": "bends PO₄ groups"}, {"frequency_cm-1": 380, "symmetry": "A1 (∥ c)", "relative_intensity": 0, "raman_active": true, "kinetic_energy": "O 61%, Al 39%", "motion": "bends PO₄ groups"}, {"frequency_cm-1": 381, "symmetry": "A2", "relative_intensity": null, "raman_active": true, "kinetic_energy": "O 89%", "motion": "bends PO₄ groups"}, {"frequency_cm-1": 385, "symmetry": "A2", "relative_intensity": null, "raman_active": true, "kinetic_energy": "O 87%", "motion": "bends PO₄ groups"}, {"frequency_cm-1": 391, "symmetry": "B1 (∥ a)", "relative_intensity": 2, "raman_active": true, "kinetic_energy": "O 83%, Al 15%", "motion": "bends PO₄ groups"}, {"frequency_cm-1": 395, "symmetry": "B2 (∥ b)", "relative_intensity": 1, "raman_active": true, "kinetic_energy": "O 63%, Al 34%", "motion": "bends PO₄ groups"}, {"frequency_cm-1": 401, "symmetry": "A2", "relative_intensity": null, "raman_active": true, "kinetic_energy": "O 89%", "motion": "bends PO₄ groups"}, {"frequency_cm-1": 412, "symmetry": "A1 (∥ c)", "relative_intensity": 1, "raman_active": true, "kinetic_energy": "O 95%", "motion": "bends PO₄ groups"}, {"frequency_cm-1": 418, "symmetry": "B1 (∥ a)", "relative_intensity": 0, "raman_active": true, "kinetic_energy": "O 66%, Al 28%", "motion": "bends PO₄ groups"}, {"frequency_cm-1": 426, "symmetry": "B2 (∥ b)", "relative_intensity": 13, "raman_active": true, "kinetic_energy": "O 72%, Al 24%", "motion": "bends PO₄ groups"}, {"frequency_cm-1": 443, "symmetry": "A1 (∥ c)", "relative_intensity": 13, "raman_active": true, "kinetic_energy": "O 63%, Al 30%", "motion": "bends PO₄ groups"}, {"frequency_cm-1": 444, "symmetry": "B2 (∥ b)", "relative_intensity": 0, "raman_active": true, "kinetic_energy": "O 69%, Al 20%", "motion": "bends PO₄ groups"}, {"frequency_cm-1": 451, "symmetry": "B1 (∥ a)", "relative_intensity": 1, "raman_active": true, "kinetic_energy": "O 68%, Al 27%", "motion": "bends PO₄ groups"}, {"frequency_cm-1": 454, "symmetry": "A1 (∥ c)", "relative_intensity": 5, "raman_active": true, "kinetic_energy": "O 74%, Al 18%", "motion": "bends PO₄ groups"}, {"frequency_cm-1": 466, "symmetry": "B2 (∥ b)", "relative_intensity": 6, "raman_active": true, "kinetic_energy": "O 64%, Al 27%", "motion": "bends PO₄ groups"}, {"frequency_cm-1": 480, "symmetry": "A2", "relative_intensity": null, "raman_active": true, "kinetic_energy": "O 59%, Al 33%", "motion": "bends PO₄ groups"}, {"frequency_cm-1": 482, "symmetry": "B1 (∥ a)", "relative_intensity": 0, "raman_active": true, "kinetic_energy": "O 89%", "motion": "bends PO₄ groups"}, {"frequency_cm-1": 499, "symmetry": "A2", "relative_intensity": null, "raman_active": true, "kinetic_energy": "O 82%", "motion": "bends PO₄ groups"}, {"frequency_cm-1": 504, "symmetry": "B2 (∥ b)", "relative_intensity": 2, "raman_active": true, "kinetic_energy": "O 86%", "motion": "bends PO₄ groups"}, {"frequency_cm-1": 510, "symmetry": "A2", "relative_intensity": null, "raman_active": true, "kinetic_energy": "O 79%", "motion": "bends PO₄ groups"}, {"frequency_cm-1": 516, "symmetry": "B1 (∥ a)", "relative_intensity": 26, "raman_active": true, "kinetic_energy": "O 80%", "motion": "bends PO₄ groups"}, {"frequency_cm-1": 523, "symmetry": "A1 (∥ c)", "relative_intensity": 18, "raman_active": true, "kinetic_energy": "O 75%", "motion": "bends PO₄ groups"}, {"frequency_cm-1": 526, "symmetry": "B2 (∥ b)", "relative_intensity": 7, "raman_active": true, "kinetic_energy": "O 78%, P 22%", "motion": "bends PO₄ groups"}, {"frequency_cm-1": 527, "symmetry": "A1 (∥ c)", "relative_intensity": 0, "raman_active": true, "kinetic_energy": "O 80%, P 20%", "motion": "bends PO₄ groups"}, {"frequency_cm-1": 577, "symmetry": "B1 (∥ a)", "relative_intensity": 0, "raman_active": true, "kinetic_energy": "O 58%, P 42%", "motion": "bends PO₄ groups"}, {"frequency_cm-1": 587, "symmetry": "A1 (∥ c)", "relative_intensity": 0, "raman_active": true, "kinetic_energy": "O 70%, P 26%", "motion": "bends PO₄ groups"}, {"frequency_cm-1": 588, "symmetry": "B2 (∥ b)", "relative_intensity": 6, "raman_active": true, "kinetic_energy": "O 63%, P 33%", "motion": "bends PO₄ groups"}, {"frequency_cm-1": 617, "symmetry": "A2", "relative_intensity": null, "raman_active": true, "kinetic_energy": "O 45%, P 44%", "motion": "bends PO₄ groups"}, {"frequency_cm-1": 645, "symmetry": "A2", "relative_intensity": null, "raman_active": true, "kinetic_energy": "O 58%, Al 24%, P 18%", "motion": "bends PO₄ groups"}, {"frequency_cm-1": 670, "symmetry": "B2 (∥ b)", "relative_intensity": 0, "raman_active": true, "kinetic_energy": "O 48%, Al 30%, P 22%"}, {"frequency_cm-1": 682, "symmetry": "A1 (∥ c)", "relative_intensity": 3, "raman_active": true, "kinetic_energy": "O 50%, Al 27%, P 23%"}, {"frequency_cm-1": 684, "symmetry": "B1 (∥ a)", "relative_intensity": 0, "raman_active": true, "kinetic_energy": "O 47%, Al 33%, P 20%"}, {"frequency_cm-1": 694, "symmetry": "B1 (∥ a)", "relative_intensity": 1, "raman_active": true, "kinetic_energy": "Al 43%, P 32%, O 25%"}, {"frequency_cm-1": 697, "symmetry": "B2 (∥ b)", "relative_intensity": 1, "raman_active": true, "kinetic_energy": "O 51%, Al 27%, P 22%"}, {"frequency_cm-1": 697, "symmetry": "A1 (∥ c)", "relative_intensity": 7, "raman_active": true, "kinetic_energy": "Al 39%, O 32%, P 29%", "motion": "stretches Al–O"}, {"frequency_cm-1": 705, "symmetry": "A2", "relative_intensity": null, "raman_active": true, "kinetic_energy": "Al 44%, O 32%, P 24%", "motion": "stretches Al–O"}, {"frequency_cm-1": 712, "symmetry": "A2", "relative_intensity": null, "raman_active": true, "kinetic_energy": "Al 36%, P 34%, O 29%", "motion": "stretches Al–O"}, {"frequency_cm-1": 735, "symmetry": "B1 (∥ a)", "relative_intensity": 13, "raman_active": true, "kinetic_energy": "O 39%, Al 31%, P 30%", "motion": "bends PO₄ groups"}, {"frequency_cm-1": 743, "symmetry": "B2 (∥ b)", "relative_intensity": 9, "raman_active": true, "kinetic_energy": "O 40%, Al 31%, P 29%", "motion": "stretches Al–O"}, {"frequency_cm-1": 746, "symmetry": "A1 (∥ c)", "relative_intensity": 0, "raman_active": true, "kinetic_energy": "O 37%, Al 33%, P 30%", "motion": "stretches Al–O"}, {"frequency_cm-1": 939, "symmetry": "B1 (∥ a)", "relative_intensity": 100, "raman_active": true, "kinetic_energy": "O 72%, P 25%", "motion": "stretches P–O antisymmetrically"}, {"frequency_cm-1": 943, "symmetry": "A2", "relative_intensity": null, "raman_active": true, "kinetic_energy": "O 72%, P 25%", "motion": "stretches P–O antisymmetrically"}, {"frequency_cm-1": 1001, "symmetry": "B2 (∥ b)", "relative_intensity": 3, "raman_active": true, "kinetic_energy": "O 89%", "motion": "stretches P–O"}, {"frequency_cm-1": 1005, "symmetry": "A1 (∥ c)", "relative_intensity": 25, "raman_active": true, "kinetic_energy": "O 86%", "motion": "stretches P–O"}, {"frequency_cm-1": 1012, "symmetry": "A1 (∥ c)", "relative_intensity": 29, "raman_active": true, "kinetic_energy": "O 76%, P 21%", "motion": "stretches P–O"}, {"frequency_cm-1": 1013, "symmetry": "A2", "relative_intensity": null, "raman_active": true, "kinetic_energy": "O 68%, P 31%", "motion": "stretches P–O antisymmetrically"}, {"frequency_cm-1": 1026, "symmetry": "B2 (∥ b)", "relative_intensity": 28, "raman_active": true, "kinetic_energy": "O 74%, P 24%", "motion": "stretches P–O antisymmetrically"}, {"frequency_cm-1": 1038, "symmetry": "A1 (∥ c)", "relative_intensity": 57, "raman_active": true, "kinetic_energy": "O 79%, P 19%", "motion": "stretches P–O antisymmetrically"}, {"frequency_cm-1": 1042, "symmetry": "B1 (∥ a)", "relative_intensity": 2, "raman_active": true, "kinetic_energy": "O 73%, P 25%", "motion": "stretches P–O antisymmetrically"}, {"frequency_cm-1": 1063, "symmetry": "B2 (∥ b)", "relative_intensity": 34, "raman_active": true, "kinetic_energy": "O 67%, P 33%", "motion": "stretches P–O antisymmetrically"}, {"frequency_cm-1": 1066, "symmetry": "A1 (∥ c)", "relative_intensity": 8, "raman_active": true, "kinetic_energy": "O 66%, P 34%", "motion": "stretches P–O antisymmetrically"}, {"frequency_cm-1": 1069, "symmetry": "B1 (∥ a)", "relative_intensity": 3, "raman_active": true, "kinetic_energy": "O 83%", "motion": "stretches P–O"}, {"frequency_cm-1": 1079, "symmetry": "A2", "relative_intensity": null, "raman_active": true, "kinetic_energy": "O 89%", "motion": "stretches P–O"}, {"frequency_cm-1": 1095, "symmetry": "B2 (∥ b)", "relative_intensity": 10, "raman_active": true, "kinetic_energy": "O 87%", "motion": "stretches P–O"}, {"frequency_cm-1": 1096, "symmetry": "A1 (∥ c)", "relative_intensity": 11, "raman_active": true, "kinetic_energy": "O 87%", "motion": "stretches P–O"}, {"frequency_cm-1": 1141, "symmetry": "B1 (∥ a)", "relative_intensity": 21, "raman_active": true, "kinetic_energy": "O 75%, P 24%", "motion": "stretches P–O antisymmetrically"}, {"frequency_cm-1": 1145, "symmetry": "B2 (∥ b)", "relative_intensity": 0, "raman_active": true, "kinetic_energy": "O 69%, P 30%", "motion": "stretches P–O antisymmetrically"}, {"frequency_cm-1": 1155, "symmetry": "A2", "relative_intensity": null, "raman_active": true, "kinetic_energy": "O 74%, P 24%", "motion": "stretches P–O antisymmetrically"}, {"frequency_cm-1": 1166, "symmetry": "A1 (∥ c)", "relative_intensity": 6, "raman_active": true, "kinetic_energy": "O 54%, P 46%", "motion": "stretches P–O antisymmetrically"}, {"frequency_cm-1": 1168, "symmetry": "B2 (∥ b)", "relative_intensity": 38, "raman_active": true, "kinetic_energy": "O 55%, P 44%", "motion": "stretches P–O antisymmetrically"}, {"frequency_cm-1": 1188, "symmetry": "B2 (∥ b)", "relative_intensity": 29, "raman_active": true, "kinetic_energy": "O 58%, P 42%", "motion": "stretches P–O antisymmetrically"}, {"frequency_cm-1": 1189, "symmetry": "A2", "relative_intensity": null, "raman_active": true, "kinetic_energy": "O 57%, P 43%", "motion": "stretches P–O antisymmetrically"}, {"frequency_cm-1": 1199, "symmetry": "A1 (∥ c)", "relative_intensity": 2, "raman_active": true, "kinetic_energy": "O 59%, P 41%", "motion": "stretches P–O antisymmetrically"}, {"frequency_cm-1": 1208, "symmetry": "B1 (∥ a)", "relative_intensity": 14, "raman_active": true, "kinetic_energy": "O 57%, P 43%", "motion": "stretches P–O antisymmetrically"}]}, "structure": {"cell": {"a": 17.154, "b": 8.56, "c": 8.904}, "sites": [["Rb", "4a", 0, 0.1457, 0], ["Rb", "8b", 0.1137, 0.4482, 0.307], ["Al", "8b", 0.1675, 0.1565, 0.6539], ["P", "4a", 0, 0.2704, 0.5912], ["P", "8b", 0.2053, 0.1687, 0.9912], ["O", "4a", 0, 0.1938, 0.4387], ["O", "4a", 0, 0.4468, 0.5887], ["O", "8b", 0.0713, 0.2108, 0.6893], ["O", "8b", 0.1541, 0.3068, 0.0186], ["O", "8b", 0.1688, 0.0195, 0.059], ["O", "8b", 0.2111, 0.3115, 0.5561], ["O", "8b", 0.2181, 0.1332, 0.8221]], "relaxed_in": "r²SCAN", "starting_structure": "a measured one from the Crystallography Open Database"}, "ground_state": {"method": "r²SCAN", "program": "dft", "energy_above_hull_meV_per_atom": 6, "magnetic_order": "none"}, "notes_on_the_results": {"notes": ["The Born charges, as means over directions and each element's atoms, are 1.22 for Rb, 2.81 for Al, 3.28 for P and −1.59 for O. A line's dipole needn't follow from the mean Born charges, since their principal values run from −3.01 to −0.97 for O.", "The lowest vibration at Γ, at 21 cm⁻¹, is too near zero to tell whether the crystal would distort.", "The remaining notes are on the crystal's structure and ground state.", "The crystal lies 6 meV per atom above another structure of this formula, one built by analogy with a form of Tl₃Al₂P₃O₁₂, in space group Pnma."]}, "run_times": {"this_property": ["r²SCAN DFPT Γ-point phonons, permittivity and Born charges with their ground state (40 atoms, 3×3×3 k-mesh, further k-points of its own for the field's response): 3.6 min on 16 vCPUs (Intel Xeon)."]}}